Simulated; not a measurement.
{"formula": "BaCaSi", "space_group": "P-62m", "property": "relaxed structure and formation energy", "method": {"name": "r²SCAN", "program": "dft", "known_error": "On alloys and other crystals with few anions or none in our tests, it missed measured formation enthalpies by 0.05 eV per atom and volumes by 1.5% on average. Its competing phases and elements may have used any of our builds. Put on one zero, their energies agreed within 0.13 meV per atom in nine of ten, but about one magnetic run in fifty ended in another state."}, "notes": ["A learned potential took the relaxation's first steps, and DFT finished it. No distortion of lower symmetry was looked for, except any that an order of spins or orbitals brings, so the crystal may be unstable against one.", "The hull is built from a list of measured and predicted phases of these elements, in the same method. Most of those were relaxed by a learned potential and then loosely by DFT, which in a few left the potential's cell as it was.", "A label such as Si1 counts that element's sites, in the structure's order.", "The formation energy is relative to bcc Ba, fcc Ca and diamond Si."], "caution": "Some of these results are doubtful; see the notes after them.", "structure": {"cell": {"a": 8.241, "c": 5.078}, "sites": [["Ba", "3f", 0.417, 0, 0], ["Ca", "3g", 0.74, 0, 0.5], ["Si", "1a", 0, 0, 0], ["Si", "2d", "1/3", "2/3", 0.5]], "relaxed_in": "r²SCAN", "before_relaxation": {"source": "a calculated one from the Open Quantum Materials Database", "space_group": "P-62m", "cell": {"a": 8.258, "c": 5.069}, "sites": [["Ba", "3f", 0.4172, 0, 0], ["Ca", "3g", 0.7418, 0, 0.5], ["Si", "1a", 0, 0, 0], ["Si", "2d", "1/3", "2/3", 0.5]]}}, "values": {"formation_energy_eV_per_atom": -0.477, "energy_above_hull_meV_per_atom": 58, "cohesive_energy_eV_per_atom": 3.41, "band_gap_eV": 0.0, "states_at_fermi_level_per_eV_per_atom": 0.014, "unenhanced_sommerfeld_coefficient_mJ_per_K2_per_mol_of_atoms": 0.03, "density_g_per_cm3": 3.43, "volume_Å3_per_atom": 33.18, "magnetic_order": "none", "dimensions_of_bonding": 3, "is_polar": false, "nearest_neighbours_Å": {"Ca–Si": 3.09, "Ba–Si": 3.44}, "neighbours": {"Ba": "5 Si (1 at 3.44 and 4 at 3.55 Å), 6 Ca (2 at 3.68 and 4 at 3.93 Å) and 4 Ba at 4.29 Å", "Ca": "4 Si (2 at 3.09 and 2 at 3.32 Å), 6 Ba (2 at 3.68 and 4 at 3.93 Å) and 2 Ca at 3.71 Å", "Si1": "6 Ca at 3.32 Å and 3 Ba at 3.44 Å", "Si2": "3 Ca at 3.09 Å and 6 Ba at 3.55 Å"}, "lowest_mixture_of_other_formulas": [{"formula": "Ba2Si", "space_group": "Pnma", "share_of_atoms": 0.5, "formation_energy_eV_per_atom": -0.448, "structure_is_from": "the Materials Project"}, {"formula": "Ca2Si", "space_group": "Pnma", "share_of_atoms": 0.5, "formation_energy_eV_per_atom": -0.544, "structure_is_from": "the Materials Project"}], "energy_above_that_mixture_meV_per_atom": 20}, "notes_on_the_results": {"notes": ["The states at the Fermi level are averaged over about 0.1 eV. The mesh of k-points doesn't resolve so few, so they and the Sommerfeld coefficient are only rough.", "The crystal lies 58 meV per atom above another structure of this formula, one from the Materials Project in space group Pnma. That structure has a formation energy of −0.535 eV per atom and 33.1 Å³ per atom, and is listed with 12 atoms in its primitive cell. On its own mesh of k-points, that structure's gap is 0.4 eV in r²SCAN (a full calculation, which looks between those k-points, may find it up to 1 eV narrower, or closed). The Materials Project or the COD lists a sample in that space group.", "No moments survive from a start with parallel spins.", "Any gap is under 0.05 eV, as the valence and conduction bands touch or nearly do. They are at most 0.01 eV apart.", "Its bands, in r²SCAN, touch or overlap only slightly, and that functional can close a real gap."]}, "run_times": {"relaxation_and_ground_state": ["The learned potential PET-MAD, first guess at the structure, which DFT may not use (9 atoms): 10 s on 4 vCPUs (AMD EPYC).", "r²SCAN single point, 4 runs (9 atoms): from 4 s (45 k-points, light settings) to 16 s (45 k-points, spin-polarised) on 4 vCPUs, summing to 44 s.", "r²SCAN relaxation (9 atoms, 96 k-points, 4 steps): 15 s on 4 vCPUs (Intel Xeon).", "r²SCAN single point with band energies, 3 runs (9 atoms, 96 k-points): from 18 s (bands at 27 k-points) to 25 s (bands at 73 k-points) on 4 vCPUs (Intel Xeon), summing to 61 s.", "r²SCAN single point with band energies (9 atoms, 96 k-points, bands at 253 k-points): 23 s on 16 vCPUs (Intel Xeon).", "Together these used 15 vCPU-minutes."]}}